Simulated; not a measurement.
{"formula": "HgGe4Br8", "space_group": "C2/m", "property": "relaxed structure and formation energy", "method": {"name": "r²SCAN+rVV10", "program": "our DFT code"}, "notes": ["The values with spin–orbit coupling rest on a further run, with no atom moved. All the others leave it out. In our tests on six compounds, our DFT code and VASP differed by 0.01 eV per atom on average in the coupling's effect on the formation energy.", "The hull is built from a list of measured and predicted phases of these elements, in the same method. Most of those were relaxed by a learned potential and then loosely by DFT, which in a few left the potential's cell as it was.", "A label such as Ge1 counts that element's sites, in the structure's order.", "Our list of phases has no other structure of this formula, so none was compared.", "The gap of a halide in r²SCAN+rVV10 is typically 25 to 35% too narrow, by our tests."], "values": {"formation_energy_eV_per_atom": -0.473, "energy_above_hull_meV_per_atom": 58, "cohesive_energy_eV_per_atom": 2.69, "band_gap_eV": 2.13, "gap_is_direct": false, "least_direct_gap_eV": 2.46, "density_g_per_cm3": 4.64, "volume_Å3_per_atom": 31.12, "magnetic_order": "none", "formation_energy_with_spin_orbit_eV_per_atom": -0.462, "band_gap_with_spin_orbit_eV": 2.11, "least_direct_gap_with_spin_orbit_eV": 2.41, "dimensions_of_bonding": 3, "is_polar": false, "nearest_neighbours_Å": {"Ge–Br": 2.58, "Hg–Br": 3.73}, "neighbours": {"Hg": "10 Br (2 at 3.73, 4 at 4.02 and 4 at 4.07 Å) and 2 Hg at 3.95 Å", "Ge1 and Ge2": "6 Br at 2.58 to 3.11 Å [GeBr₆ octahedron, uneven bonds, angles 84 to 94°]", "Br1": "3 Ge (2 at 2.70 and 1 at 3.09 Å, the nearest two 94° apart) and 1 Hg at 3.73 Å", "Br2 and Br3": "3 Ge (1 at 2.58 to 2.59 and 2 at 2.94 to 2.96 Å) and 2 Hg at 4.02 to 4.07 Å", "Br4": "3 Ge (2 at 2.69 and 1 at 3.11 Å, the nearest two 94° apart)"}, "shortest_distances_of_other_pairs_Å": {"Ge–Ge": 3.93}, "lowest_mixture_of_other_formulas": [{"formula": "GeBr2", "space_group": "P2_1/c", "share_of_atoms": 0.808, "formation_energy_eV_per_atom": -0.563, "structure_is_from": "the Materials Project"}, {"formula": "HgBr", "space_group": "I4/mmm", "share_of_atoms": 0.154, "formation_energy_eV_per_atom": -0.492, "structure_is_from": "the Materials Project"}, {"formula": "Ge", "share_of_atoms": 0.038}], "energy_above_that_mixture_meV_per_atom": 58}, "structure": {"cell": {"a": 19.739, "b": 3.955, "c": 13.371, "beta": 129.19}, "sites": [["Hg", "2a", 0, 0, 0], ["Ge", "4i", 0.1541, 0, 0.4749], ["Ge", "4i", 0.3411, 0, 0.1587], ["Br", "4i", 0.0418, 0, 0.7643], ["Br", "4i", 0.2969, 0, 0.9308], ["Br", "4i", 0.3205, 0, 0.6637], ["Br", "4i", 0.3751, 0, 0.4196]], "relaxed_in": "r²SCAN+rVV10", "before_relaxation": {"source": "a calculated one from the Alexandria database", "space_group": "C2/m", "cell": {"a": 20.812, "b": 4.054, "c": 14.32, "beta": 131.04}, "sites": [["Hg", "2a", 0, 0, 0], ["Ge", "4i", 0.1583, 0, 0.483], ["Ge", "4i", 0.3386, 0, 0.1598], ["Br", "4i", 0.0464, 0, 0.7545], ["Br", "4i", 0.2985, 0, 0.945], ["Br", "4i", 0.3236, 0, 0.6524], ["Br", "4i", 0.3577, 0, 0.4055]]}}, "notes_on_the_results": {"notes": ["DFT reaches this structure both by itself and after a learned potential has taken the relaxation's first steps. No distortion of lower symmetry was looked for, except any that an order of spins or orbitals brings, so the crystal may be unstable against one.", "Through its 10 Br, Hg shares faces with 2 Hg and 2 Ge, edges with 6 Ge, and corners with 12 Ge. Through its 6 Br, Ge1 shares a face with 1 Hg, edges with 4 Ge, and corners with 4 Hg and 4 Ge (Ge–Br–Ge 127 to 128°). Through its 6 Br, Ge2 shares edges with 3 Hg and 4 Ge, and corners with 2 Hg and 4 Ge (Ge–Br–Ge 127 to 128°).", "The crystal's strongest bonds, judged by their lengths, formed chains before its relaxation, and now form a three-dimensional network. A bond that joins them, Hg–Br, has shortened from 4.21 to 3.73 Å.", "The formation energy is relative to solid Hg, diamond Ge and solid Br₂.", "No moments survive from a start with parallel spins.", "The band gap is indirect, from a point near k = (0, 0.52, 0) to Γ. The least direct gap lies at Γ. Here k is in the reciprocal axes of the conventional cell."], "on_the_method": {"known_error": "On compounds with a large volume per atom in our tests, it missed measured formation enthalpies by 0.06 eV per atom and volumes by 1.7% on average. Its competing phases and elements may have used any of our builds. Put on one zero, their energies agreed within 0.13 meV per atom in nine of ten, but about one magnetic run in fifty ended in another state."}}, "run_times": {"relaxation_and_ground_state": ["The learned potential PET-MAD, first guess at the structure, which DFT may not use (13 atoms): 9 s on 4 vCPUs (AMD EPYC).", "Our DFT code, r²SCAN+rVV10 single point, 3 runs (13 atoms, 24 k-points): from 8 s to 29 s (spin-polarised) on 4 vCPUs (Intel Xeon), summing to 62 s.", "Our DFT code, r²SCAN+rVV10 relaxation, 4 runs (13 atoms): from 5 s (120 k-points, 2 steps) to 28 s (24 k-points, 11 steps) on 16 vCPUs, summing to 53 s.", "Our DFT code, r²SCAN+rVV10 single point with band energies, 2 runs (13 atoms, 24 k-points): 10 s (bands at 22 k-points) and 21 s (bands at 75 k-points) on 16 vCPUs (Intel Xeon).", "Our DFT code, r²SCAN+rVV10+SOC single point with band energies (13 atoms, 24 k-points, bands at 11 k-points): 17 s on 16 vCPUs (Intel Xeon).", "Together these used 32 vCPU-minutes."]}}